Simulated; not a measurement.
{"formula": "Rb3SbS3", "space_group": "P2_13", "property": "spin–orbit splittings at the band edges", "method": {"name": "r²SCAN with spin–orbit coupling", "program": "dft", "known_error": "In our tests on 11 semiconductors with no atom heavier than tellurium, r²SCAN's split-off energies were typically 5% under the measured ones (in Carrier and Wei, arXiv:cond-mat/0403409), while its gaps are usually too narrow, and its spin splittings have had only one test against measurement (Sakano et al., arXiv:1205.3005)."}, "notes": ["The bands, and so the gap, were made self-consistent with spin–orbit coupling, with no atom moved.", "Coordinates of k are in the reciprocal axes of the conventional cell.", "The remaining notes are on the crystal's structure and ground state.", "The gap in r²SCAN+rVV10 is typically 20 to 30% too narrow, by our tests."], "structure": {"cell": {"a": 9.769}, "sites": [["Rb", "4a", 0.0601, 0.0601, 0.0601], ["Rb", "4a", 0.5656, 0.5656, 0.5656], ["Rb", "4a", 0.8216, 0.8216, 0.8216], ["Sb", "4a", 0.2789, 0.2789, 0.2789], ["S", "12b", 0.0406, 0.2553, 0.3483]], "relaxed_in": "r²SCAN+rVV10", "starting_structure": "a calculated one from the Materials Project"}, "values": {"r²SCAN_gap_without_the_coupling_eV": 3.06, "r²SCAN_gap_with_the_coupling_eV": 3.02, "valence_top_at": "near k = (0.42, 0, 0)", "conduction_bottom_at": "near k = (0.42, 0.42, 0.42)", "valence_spin_splitting_meV": 17, "valence_spin_splitting_coefficient_α_eV_Å": 0.17, "conduction_spin_splitting_meV": 18}, "ground_state": {"method": "r²SCAN+rVV10", "program": "dft", "energy_above_hull_meV_per_atom": 0, "magnetic_order": "none"}, "notes_on_the_results": {"notes": ["Without the coupling, neither edge is a threefold level that lies clear of the other bands, so no split-off energy is given.", "Spins at the valence edge: the band's two branches lie 17 meV apart. The edge lies 0.054 Å⁻¹ from X, where time reversal makes them meet, and 4.5 meV higher than the band there. Near X they part by 2αk, with a linear coefficient α of 0.17 eV Å along [1 0 0] and next to nothing across it. The spins keep mostly to one axis, along [1 0 0]. Their component along it makes up 100% of their squared length, with each direction of k weighted by its splitting squared. The points that are equivalent to it, or nearly, have other axes, and over them all the share is 33%. Rashba's pattern makes up 0% of the spins' squared length, with the same weights.", "Spins at the conduction edge: the band's two branches lie 18 meV apart. The edge lies 0.093 Å⁻¹ from R, where time reversal makes them meet, and 7.4 meV lower than the band there. At R the level is fourfold, or nearly, so no one linear coefficient describes it."]}, "run_times": {"this_property": ["r²SCAN single point, 2 runs (28 atoms): 27 s (3×3×3 k-mesh) and 49 s (54 k-points) on 4 vCPUs (AMD EPYC).", "r²SCAN single point with band energies, 3 runs (28 atoms, 3×3×3 k-mesh): from 14 s (bands at 7 k-points) to 29 s (bands at 21 k-points) on 16 vCPUs (AMD EPYC), summing to 71 s.", "r²SCAN+SOC single point with band energies (28 atoms, 3×3×3 k-mesh, with a search for the band edges over many further k-points): 2.2 min on 16 vCPUs (AMD EPYC).", "Together these used 60 vCPU-minutes."]}}